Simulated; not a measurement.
{"formula": "Mg3PdPt", "space_group": "Cmcm", "property": "relaxed structure and formation energy", "method": {"name": "r²SCAN", "program": "our DFT code", "known_error": "On alloys and other crystals with few anions or none in our tests, it missed measured formation enthalpies by 0.05 eV per atom and volumes by 1.5% on average. Its competing phases and elements may have used any of our builds. Put on one zero, their energies agreed within 0.13 meV per atom in nine of ten, but about one magnetic run in fifty ended in another state."}, "notes": ["A learned potential took the relaxation's first steps, and DFT finished it. No distortion of lower symmetry was looked for, except any that an order of spins or orbitals brings, so the crystal may be unstable against one.", "The values with spin–orbit coupling rest on a further run, with no atom moved. All the others leave it out. In our tests on six compounds, our DFT code and VASP differed by 0.01 eV per atom on average in the coupling's effect on the formation energy.", "The hull is built from a list of measured and predicted phases of these elements, in the same method. Most of those were relaxed by a learned potential and then loosely by DFT, which in a few left the potential's cell as it was.", "In our tests the cohesive energies of 22 transition metals missed by 0.4 eV per atom on average, and a compound carries its elements' errors in proportion.", "The states at the Fermi level are averaged over about 0.1 eV.", "A label such as Mg1 counts that element's sites, in the structure's order.", "The formation energy is relative to hcp Mg, fcc Pd (ferromagnetic in r²SCAN, unlike the real metal; the moments lower that metal by about 10 meV per Pd atom) and fcc Pt.", "Our list of phases has no other structure of this formula, so none was compared."], "values": {"formation_energy_eV_per_atom": -0.688, "energy_above_hull_meV_per_atom": 42, "cohesive_energy_eV_per_atom": 3.67, "band_gap_eV": 0.0, "states_at_fermi_level_per_eV_per_atom": 0.31, "unenhanced_sommerfeld_coefficient_mJ_per_K2_per_mol_of_atoms": 0.72, "density_g_per_cm3": 7.45, "volume_Å3_per_atom": 16.69, "magnetic_order": "none", "formation_energy_with_spin_orbit_eV_per_atom": -0.669, "band_gap_with_spin_orbit_eV": 0.0, "states_at_fermi_level_with_spin_orbit_per_eV_per_atom": 0.31, "dimensions_of_bonding": 3, "is_polar": false, "nearest_neighbours_Å": {"Mg–Pt": 2.67, "Mg–Pd": 2.69}, "neighbours": {"Mg1": "2 Pt at 2.68 Å, 2 Pd at 2.70 Å and 9 Mg at 2.98 to 3.23 Å", "Mg2": "4 Pd (2 at 2.75 and 2 at 2.76 Å), 4 Pt (2 at 2.77 and 2 at 2.78 Å) and 6 Mg (1 at 2.97, 1 at 2.98 and 4 at 3.23 Å)", "Mg3": "2 Pt at 2.67 Å, 2 Pd at 2.69 Å and 9 Mg at 2.97 to 3.23 Å", "Pd": "8 Mg at 2.69 to 2.76 Å and 1 Pt at 3.12 Å", "Pt": "8 Mg at 2.67 to 2.78 Å and 1 Pd at 3.12 Å"}, "lowest_mixture_of_other_formulas": [{"formula": "Mg2Pt", "space_group": "I4/mcm", "share_of_atoms": 0.6, "formation_energy_eV_per_atom": -0.739, "structure_is_from": "the Materials Project"}, {"formula": "MgPd", "space_group": "Pm-3m", "share_of_atoms": 0.4, "formation_energy_eV_per_atom": -0.717, "structure_is_from": "the Materials Project"}], "energy_above_that_mixture_meV_per_atom": 42}, "structure": {"cell": {"a": 4.567, "b": 15.989, "c": 4.57}, "sites": [["Mg", "4c", 0, 0.0634, 0.25], ["Mg", "4c", 0, 0.2498, 0.25], ["Mg", "4c", 0, 0.4356, 0.25], ["Pd", "4c", 0, 0.6535, 0.25], ["Pt", "4c", 0, 0.8484, 0.25]], "relaxed_in": "r²SCAN", "before_relaxation": {"source": "a calculated one from the Alexandria database", "space_group": "Cmcm", "cell": {"a": 4.639, "b": 15.831, "c": 4.642}, "sites": [["Mg", "4c", 0, 0.0617, 0.25], ["Mg", "4c", 0, 0.2498, 0.25], ["Mg", "4c", 0, 0.4369, 0.25], ["Pd", "4c", 0, 0.6521, 0.25], ["Pt", "4c", 0, 0.8502, 0.25]]}}, "notes_on_the_results": {"notes": ["No lower state came from starting with parallel or opposed spins."]}, "run_times": {"relaxation_and_ground_state": ["The learned potential PET-MAD, first guess at the structure, which DFT may not use (10 atoms): 10 s on 4 vCPUs (AMD EPYC).", "Our DFT code, r²SCAN single point, 9 runs (10 atoms): from 9 s (75 k-points, spin-polarised) to 29 s (216 k-points, spin-polarised, light settings) on 4 vCPUs (AMD EPYC), summing to 2.5 min.", "Our DFT code, r²SCAN single point, 4 runs (20 atoms, spin-polarised, light settings): from 15 s (108 k-points) to 25 s (144 k-points) on 16 vCPUs (AMD EPYC), summing to 73 s.", "Our DFT code, r²SCAN relaxation, 2 runs (10 atoms): 10 s (224 k-points, 6 steps) and 14 s (540 k-points, 4 steps) on 16 vCPUs (AMD EPYC).", "Our DFT code, r²SCAN single point with band energies (10 atoms, 280 k-points, bands at 238 k-points): 10 s on 16 vCPUs (AMD EPYC).", "Our DFT code, r²SCAN single point with density of states (10 atoms, 189 k-points, 1,512-point k-mesh for the density of states): 10 s on 16 vCPUs (AMD EPYC).", "Our DFT code, r²SCAN+SOC single point with density of states (10 atoms, 189 k-points, 1,512-point k-mesh for the density of states): 29 s on 16 vCPUs (AMD EPYC).", "Together these used 50 vCPU-minutes."]}}